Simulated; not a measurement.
{"formula": "BaMnO3", "space_group": "P6_3cm", "property": "infrared spectrum", "method": {"name": "r²SCAN+U (U = 1.7 eV on Mn), from the harmonic vibrations at Γ and the Born charges, with those charges from Berry phases, and with the electronic permittivity in HSE06", "program": "dft", "known_error": "In our tests of r²SCAN on 200 measured infrared and Raman lines of 41 crystals, half of the frequencies were within 1.6% and nine in ten within 7%, soft ones worst, but no intensity was compared with a measurement; none of those tests was on a magnet."}, "notes": ["In our tests HSE06's electronic permittivity was 5% below the measured one in MnO, and 7 to 25% below PBEsol+U's in four oxides.", "By symmetry, the optical modes are 15E2, seen in Raman spectra alone; 8A1 + 14E1, seen in both Raman and infrared spectra; and 6A2 + 6B1 + 9B2, seen in neither.", "Only a few kinds of bond are examined in naming a mode's motion, so it may also stretch others.", "The magnetic order has less symmetry than the atoms, and the modes are averaged over its domains, so any splitting that it causes is left out.", "The lines are at their harmonic, transverse frequencies. Stability away from Γ wasn't calculated. Intensities are areas, averaged over directions and for a mole of the formula as it's written. A relative one has the largest as 100, and is null where symmetry forbids the line. Brackets give the direction of the field that is absorbed. Only the main shares of the kinetic energy are given.", "The remaining notes are on the crystal's structure and ground state.", "In our tests on oxides, the gap in r²SCAN with a U missed measured ones by 0.5 eV on average, and was about as often too wide as too narrow.", "r²SCAN+U can choose the wrong magnetic order, or give one to a crystal that really has none."], "caution": "Some of these results are doubtful; see the notes after them.", "values": {"infrared_active_lines": 22, "strongest_line_cm-1": 386, "its_intensity_km_per_mol": 1733, "total_intensity_km_per_mol": 3762, "highest_polar_longitudinal_frequency_cm-1": 689, "lines": [{"frequency_cm-1": 23, "symmetry": "B1", "relative_intensity": null, "raman_active": false, "kinetic_energy": "Mn 52%, O 47%"}, {"frequency_cm-1": 46, "symmetry": "A1 (∥ c)", "relative_intensity": 1, "raman_active": true, "kinetic_energy": "Mn 50%, O 44%"}, {"frequency_cm-1": 55, "symmetry": "A1 (∥ c)", "relative_intensity": 5, "raman_active": true, "kinetic_energy": "Ba 38%, Mn 33%, O 29%"}, {"frequency_cm-1": 57, "symmetry": "E1 (⊥ c)", "relative_intensity": 0, "raman_active": true, "kinetic_energy": "Ba 99%"}, {"frequency_cm-1": 57, "symmetry": "E2", "relative_intensity": null, "raman_active": true, "kinetic_energy": "Ba 100%"}, {"frequency_cm-1": 72, "symmetry": "B2", "relative_intensity": null, "raman_active": false, "kinetic_energy": "Ba 99%"}, {"frequency_cm-1": 83, "symmetry": "A2", "relative_intensity": null, "raman_active": false, "kinetic_energy": "Ba 98%"}, {"frequency_cm-1": 88, "symmetry": "B2", "relative_intensity": null, "raman_active": false, "kinetic_energy": "Ba 99%"}, {"frequency_cm-1": 97, "symmetry": "E1 (⊥ c)", "relative_intensity": 0, "raman_active": true, "kinetic_energy": "Ba 90%"}, {"frequency_cm-1": 97, "symmetry": "E2", "relative_intensity": null, "raman_active": true, "kinetic_energy": "Ba 91%"}, {"frequency_cm-1": 115, "symmetry": "E2", "relative_intensity": null, "raman_active": true, "kinetic_energy": "Ba 100%"}, {"frequency_cm-1": 137, "symmetry": "A2", "relative_intensity": null, "raman_active": false, "kinetic_energy": "O 100%"}, {"frequency_cm-1": 139, "symmetry": "E1 (⊥ c)", "relative_intensity": 22, "raman_active": true, "kinetic_energy": "Ba 43%, O 30%, Mn 27%"}, {"frequency_cm-1": 151, "symmetry": "E1 (⊥ c)", "relative_intensity": 0, "raman_active": true, "kinetic_energy": "Mn 49%, O 41%"}, {"frequency_cm-1": 152, "symmetry": "E2", "relative_intensity": null, "raman_active": true, "kinetic_energy": "Mn 50%, O 41%"}, {"frequency_cm-1": 155, "symmetry": "B1", "relative_intensity": null, "raman_active": false, "kinetic_energy": "Ba 99%"}, {"frequency_cm-1": 155, "symmetry": "A1 (∥ c)", "relative_intensity": 0, "raman_active": true, "kinetic_energy": "Ba 98%"}, {"frequency_cm-1": 172, "symmetry": "A2", "relative_intensity": null, "raman_active": false, "kinetic_energy": "O 98%"}, {"frequency_cm-1": 178, "symmetry": "B2", "relative_intensity": null, "raman_active": false, "kinetic_energy": "O 98%"}, {"frequency_cm-1": 259, "symmetry": "E2", "relative_intensity": null, "raman_active": true, "kinetic_energy": "Mn 97%"}, {"frequency_cm-1": 260, "symmetry": "E1 (⊥ c)", "relative_intensity": 0, "raman_active": true, "kinetic_energy": "Mn 97%"}, {"frequency_cm-1": 260, "symmetry": "E2", "relative_intensity": null, "raman_active": true, "kinetic_energy": "Mn 96%"}, {"frequency_cm-1": 265, "symmetry": "B1", "relative_intensity": null, "raman_active": false, "kinetic_energy": "O 100%"}, {"frequency_cm-1": 289, "symmetry": "B1", "relative_intensity": null, "raman_active": false, "kinetic_energy": "O 100%"}, {"frequency_cm-1": 292, "symmetry": "A1 (∥ c)", "relative_intensity": 0, "raman_active": true, "kinetic_energy": "O 100%"}, {"frequency_cm-1": 340, "symmetry": "E2", "relative_intensity": null, "raman_active": true, "kinetic_energy": "O 100%"}, {"frequency_cm-1": 358, "symmetry": "E2", "relative_intensity": null, "raman_active": true, "kinetic_energy": "O 99%"}, {"frequency_cm-1": 361, "symmetry": "E1 (⊥ c)", "relative_intensity": 0, "raman_active": true, "kinetic_energy": "O 99%"}, {"frequency_cm-1": 384, "symmetry": "B1", "relative_intensity": null, "raman_active": false, "kinetic_energy": "O 52%, Mn 48%", "motion": "stretches Mn–O"}, {"frequency_cm-1": 386, "symmetry": "A1 (∥ c)", "relative_intensity": 100, "raman_active": true, "kinetic_energy": "O 53%, Mn 47%", "motion": "stretches Mn–O"}, {"frequency_cm-1": 391, "symmetry": "A1 (∥ c)", "relative_intensity": 29, "raman_active": true, "kinetic_energy": "O 54%, Mn 46%", "motion": "stretches Mn–O"}, {"frequency_cm-1": 403, "symmetry": "E1 (⊥ c)", "relative_intensity": 3, "raman_active": true, "kinetic_energy": "O 90%"}, {"frequency_cm-1": 404, "symmetry": "E2", "relative_intensity": null, "raman_active": true, "kinetic_energy": "O 96%", "motion": "stretches Mn–O"}, {"frequency_cm-1": 407, "symmetry": "E1 (⊥ c)", "relative_intensity": 0, "raman_active": true, "kinetic_energy": "O 95%", "motion": "stretches Mn–O"}, {"frequency_cm-1": 410, "symmetry": "E2", "relative_intensity": null, "raman_active": true, "kinetic_energy": "O 96%", "motion": "stretches Mn–O"}, {"frequency_cm-1": 414, "symmetry": "E1 (⊥ c)", "relative_intensity": 0, "raman_active": true, "kinetic_energy": "O 95%"}, {"frequency_cm-1": 417, "symmetry": "E2", "relative_intensity": null, "raman_active": true, "kinetic_energy": "O 96%"}, {"frequency_cm-1": 422, "symmetry": "E2", "relative_intensity": null, "raman_active": true, "kinetic_energy": "O 100%", "motion": "stretches Mn–O"}, {"frequency_cm-1": 422, "symmetry": "E1 (⊥ c)", "relative_intensity": 0, "raman_active": true, "kinetic_energy": "O 100%", "motion": "stretches Mn–O"}, {"frequency_cm-1": 426, "symmetry": "E1 (⊥ c)", "relative_intensity": 0, "raman_active": true, "kinetic_energy": "O 100%", "motion": "stretches Mn–O"}, {"frequency_cm-1": 452, "symmetry": "A2", "relative_intensity": null, "raman_active": false, "kinetic_energy": "Mn 57%, O 43%"}, {"frequency_cm-1": 453, "symmetry": "B2", "relative_intensity": null, "raman_active": false, "kinetic_energy": "Mn 57%, O 43%"}, {"frequency_cm-1": 460, "symmetry": "B2", "relative_intensity": null, "raman_active": false, "kinetic_energy": "Mn 64%, O 36%"}, {"frequency_cm-1": 538, "symmetry": "E2", "relative_intensity": null, "raman_active": true, "kinetic_energy": "O 100%", "motion": "stretches Mn–O"}, {"frequency_cm-1": 545, "symmetry": "E1 (⊥ c)", "relative_intensity": 0, "raman_active": true, "kinetic_energy": "O 97%", "motion": "stretches Mn–O"}, {"frequency_cm-1": 546, "symmetry": "E2", "relative_intensity": null, "raman_active": true, "kinetic_energy": "O 97%", "motion": "stretches Mn–O"}, {"frequency_cm-1": 556, "symmetry": "A2", "relative_intensity": null, "raman_active": false, "kinetic_energy": "O 100%", "motion": "stretches Mn–O"}, {"frequency_cm-1": 557, "symmetry": "B2", "relative_intensity": null, "raman_active": false, "kinetic_energy": "O 100%", "motion": "stretches Mn–O"}, {"frequency_cm-1": 559, "symmetry": "B2", "relative_intensity": null, "raman_active": false, "kinetic_energy": "O 100%", "motion": "stretches Mn–O"}, {"frequency_cm-1": 609, "symmetry": "E1 (⊥ c)", "relative_intensity": 56, "raman_active": true, "kinetic_energy": "O 61%, Mn 39%", "motion": "stretches Mn–O"}, {"frequency_cm-1": 616, "symmetry": "A2", "relative_intensity": null, "raman_active": false, "kinetic_energy": "O 57%, Mn 43%", "motion": "stretches Mn–O"}, {"frequency_cm-1": 618, "symmetry": "B2", "relative_intensity": null, "raman_active": false, "kinetic_energy": "O 57%, Mn 43%", "motion": "stretches Mn–O"}, {"frequency_cm-1": 653, "symmetry": "B2", "relative_intensity": null, "raman_active": false, "kinetic_energy": "O 64%, Mn 36%", "motion": "stretches Mn–O"}, {"frequency_cm-1": 656, "symmetry": "E2", "relative_intensity": null, "raman_active": true, "kinetic_energy": "O 68%, Mn 32%", "motion": "stretches Mn–O"}, {"frequency_cm-1": 656, "symmetry": "E1 (⊥ c)", "relative_intensity": 0, "raman_active": true, "kinetic_energy": "O 68%, Mn 32%", "motion": "stretches Mn–O"}, {"frequency_cm-1": 663, "symmetry": "B1", "relative_intensity": null, "raman_active": false, "kinetic_energy": "O 100%", "motion": "stretches Mn–O"}, {"frequency_cm-1": 665, "symmetry": "A1 (∥ c)", "relative_intensity": 0, "raman_active": true, "kinetic_energy": "O 100%", "motion": "stretches Mn–O"}, {"frequency_cm-1": 669, "symmetry": "A1 (∥ c)", "relative_intensity": 0, "raman_active": true, "kinetic_energy": "O 100%", "motion": "stretches Mn–O"}]}, "structure": {"cell": {"a": 9.906, "c": 4.868}, "sites": [["Ba", "6c", 0.3338, 0, 0], ["Mn", "2a", 0, 0, 0.1895], ["Mn", "4b", "1/3", "2/3", 0.2933], ["O", "6c", 0.1477, 0, 0.4375], ["O", "12d", 0.1856, 0.5188, 0.5448]], "relaxed_in": "r²SCAN+U (U = 1.7 eV on Mn)", "starting_structure": "a measured one from the Crystallography Open Database"}, "measured": ["The measured highest Raman-active phonon that isn't an LO mode is 661 cm⁻¹, at 10 K, by Raman scattering, on a polycrystal (Kamba et al., arXiv:1705.02143, 2017).", "A measured frequency includes anharmonicity, which a harmonic one leaves out, and a mode that the measurement doesn't see can lie higher."], "ground_state": {"method": "r²SCAN+U", "program": "dft", "energy_above_hull_meV_per_atom": 0, "magnetic_order": "antiferromagnetic"}, "notes_on_the_results": {"notes": ["The Born charges, as means over directions and each element's atoms, are 2.97 for Ba, 3.39 for Mn and −2.12 for O. A line's dipole needn't follow from the mean Born charges, since their principal values run from 1.93 to 6.29 for Mn and from −2.97 to −1.22 for O.", "The lowest vibration at Γ, at 23 cm⁻¹, is too near zero to tell whether the crystal would distort."]}, "run_times": {"this_property": ["r²SCAN+U finite-difference Γ-point phonons with their ground state (30 atoms, 54 k-points, spin-polarised): 23 min on 16 vCPUs (AMD EPYC).", "r²SCAN+U single point with Berry-phase polarisation, 31 runs (30 atoms, 54 k-points, spin-polarised): 21 to 45 s each on 16 vCPUs (AMD EPYC), summing to 19 min.", "HSE06 single point (30 atoms, 16 k-points, spin-polarised): 86 s on 16 vCPUs (AMD EPYC).", "HSE06 DFPT permittivity and Born charges with their ground state (30 atoms, 16 k-points, further k-points of its own for the field's response, spin-polarised): 12 min on 32 vCPUs (AMD EPYC).", "Together these used 18 vCPU-hours."]}}